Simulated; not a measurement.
{"formula": "BaAu2SnS4", "space_group": "C222_1", "property": "point defect", "of": {"defect": "Au on Ba's site"}, "method": {"name": "r²SCAN+rVV10 supercell at one k-point, searched from several starting structures in PBEsol, corrected for its size, and set against HSE06's band edges", "program": "VASP 6.6.1, with our DFT code for the band edges and the permittivity, and pydefect 0.10.1 for the correction", "known_error": "This sort of defect wasn't checked systematically, but donors' levels deeper than 0.1 eV were 0.4 eV from measured ones on average, and anion vacancies' 0.6 eV; formation energies were 0.5 eV off for Schottky and Frenkel pairs, nearly all in halides, and a like calculation of neutral oxygen vacancies was 0.8 eV off."}, "notes": ["Charges from +1 to −3 were calculated, in a supercell of 48 atoms whose images lie 11.0 Å apart. There, at one mean-value k-point, away from Γ, VASP relaxed 22 defect structures with PBEsol, and then, with r²SCAN+rVV10, the best at each charge that the defect held. A relaxation stops, often at its first step in the second functional, once it is predicted to gain under 4 meV more in the first or 8 meV in the second, and that gain is counted. One that runs out of steps may have up to 50 meV left. The size correction (after Kumagai and Oba) uses a static permittivity of 9.9 to 13.0 by axis."], "caution": "Some of these results are doubtful; see the notes after them.", "values": {"host_band_gap_eV": 1.48, "stable_charges": [0, -1, -2], "transition_levels": [{"charges": "0/-1", "above_valence_band_eV": 0.23, "below_conduction_band_eV": 1.24}, {"charges": "-1/-2", "above_valence_band_eV": 1.37, "below_conduction_band_eV": 0.11}], "formation_energy_with_fermi_level_at_valence_band_top_eV": {"+1": 1.99, "0": 1.93, "-1": 2.16, "-2": 3.53, "-3": 5.26}, "formation_energy_with_fermi_level_in_mid_gap_eV": 1.42, "growth_for_these_energies": {"favours_the_defect": "most", "chemical_potentials_from_elements_at_0_K_eV": {"Au": 0.0, "Ba": -5.21}, "in_equilibrium_with": ["elemental Au", "solid AuS from our own calculations", "solid SnS₂ from the Materials Project"]}, "opposite_growth": {"chemical_potentials_from_elements_at_0_K_eV": {"Au": 0.0, "Ba": -4.82}, "in_equilibrium_with": ["elemental Au", "solid Ba₂SnS₄ from the Materials Project"], "adds_to_formation_energy_eV": 0.39}, "unpaired_electrons": {"0": 1, "-1": 0, "-2": 1}, "capture_of_a_carrier": {"charge_before": 0, "captures": "electron", "zero_phonon_line_eV": 1.24, "relaxation_energy_eV": 0.56, "mean_phonon_energy_meV": 19, "huang_rhys_factor": null, "classical_barrier_to_nonradiative_capture_eV": 0.21, "emission_peak_if_radiative_eV": 0.69, "emission_width_at_300_K_eV": 0.41}}, "structure": {"cell": {"a": 6.709, "b": 10.991, "c": 10.955}, "sites": [["Ba", "4b", 0, 0.2201, 0.25], ["Au", "8c", 0.003, 0.0932, 0.5971], ["Sn", "4a", 0.499, 0, 0], ["S", "8c", 0.2152, 0.3222, 0.0055], ["S", "8c", 0.2137, 0.4885, 0.3202]], "relaxed_in": "r²SCAN+rVV10", "starting_structure": "a calculated one from the Open Quantum Materials Database"}, "ground_state": {"method": "r²SCAN+rVV10", "program": "our DFT code", "energy_above_hull_meV_per_atom": 0, "magnetic_order": "none"}, "notes_on_the_results": {"notes": ["Aligned by the mean electrostatic potential, HSE06's valence-band top lies 0.28 eV below r²SCAN+rVV10's, and its conduction-band bottom 0.22 eV above r²SCAN+rVV10's, whose gap is 0.98 eV with the supercell's settings. These values leave out spin–orbit coupling, which narrows the ground state's gap by 0.08 eV. Unless it is said below, a deep level stays put while those edges move, so its depth changes by that edge's shift.", "No positive state was found to be stable in the gap (though the crossing (+1/0) lies only 0.06 eV inside the valence band).", "At a charge of −1, it has 4 S at 2.44 to 3.45 Å and 2 Au at 2.86 to 2.94 Å, where Ba had 8 S at 3.24 to 3.42 Å and 2 Au at 3.83 Å (of which 2 Au are now 4.18 to 4.26 Å away and 4 S are now 4.66 to 5.08 Å away), and lies 2.2 Å off the site. At a charge of −2, with one unpaired electron and 69% of the atoms' spin on one Sn and three S, it has 2 S at 2.34 Å and 2 Au at 3.03 to 3.93 Å, where Ba had 8 S at 3.24 to 3.42 Å and 2 Au at 3.83 Å (of which 6 S are now 3.84 to 5.30 Å away), and lies 2.1 Å off the site. At a charge of 0, with one unpaired electron and 36% of the atoms' spin on one Au, it has 4 S at 2.50 to 2.62 Å and 1 Au at 4.02 Å, where Ba had 8 S at 3.24 to 3.42 Å and 2 Au at 3.83 Å (of which 1 Au is now 4.28 Å away and 4 S are now 4.14 to 4.58 Å away), and lies 1.5 Å off the site.", "At a charge of −3 it or the atoms near it can rearrange, but the best such structure that was found misses being stable by 0.25 eV where it comes nearest: it has 2 S at 2.33 to 2.36 Å and 2 Au at 3.02 to 3.87 Å, where Ba had 8 S at 3.24 to 3.42 Å and 2 Au at 3.83 Å (of which 6 S are now 3.69 to 5.27 Å away), and lies 2.0 Å off the site, and one S atom has moved 1.0 Å towards the defect's site.", "At a charge of 0 the defect can capture an electron from the conduction-band bottom, which frees 1.24 eV. The atoms then move, by 13.1 amu^½ Å in mass-weighted distance, and give 0.56 eV to phonons, so the emission peaks at 0.69 eV. Of that relaxation, 0.09 eV is the correction for the cell's size, mostly for the ions' polarisation beyond it. The motion and its forces are only those within the cell. By the forces that set off that motion, the phonons' mean energy is 19 meV, and so the Huang–Rhys factor is 30. That makes the band 0.24 eV wide at half its height in the cold, and 0.41 eV at 300 K. The two states' parabolas cross 0.21 eV up, which is the classical barrier to capture without light. Any error in HSE06's gap passes into these energies. Stiff modes rule the phonons' mean energy, and far softer ones the atoms' motion, so that Huang–Rhys factor can't be trusted. This isn't the light of a transition within Au's own d or f shells, which wasn't calculated. In our tests in GaN, this method's emission peaks were 0.15 to 0.9 eV too low.", "At a charge of −3 at least one starting structure didn't settle, or rearranged the whole cell, and is left out. Where Au has a partly filled d or f shell, its levels are less sure, since r²SCAN misplaces such a shell. That near the conduction-band bottom, and at so high a charge, (−1/−2) may not lie in the gap at all, given the error of the correction for the cell's size. Not every starting structure settled in the search for a distortion that traps a hole at a charge of −3, so a lower state at a charge of −2 may have been missed.", "The level (−1/−2) lies inside r²SCAN's own conduction band, and would leave the gap if it moved with that edge to HSE06's. At a charge of −1 and −2 it has moved so far that it is really an interstitial beside a vacancy. Only the nearest neighbours are listed, so longer bonds may be left out.", "The remaining notes are on the crystal's structure and ground state.", "At its size, the gap in r²SCAN+rVV10 is typically 20 to 40% too narrow, by our tests, and can be under half the real one."]}, "run_times": {"this_property": ["Our DFT code, r²SCAN single point, 2 runs (16 atoms): 16 s (32 k-points) and 35 s (108 k-points) on 4 vCPUs (AMD EPYC).", "Our DFT code, r²SCAN single point with band energies (16 atoms, 32 k-points, bands at 54 k-points): 18 s on 16 vCPUs (AMD EPYC).", "Our DFT code, r²SCAN single point with band energies, 2 runs (16 atoms): 30 s (63 k-points, bands at 4 k-points) and 47 s (32 k-points, bands at 8 k-points) on 4 vCPUs.", "Our DFT code, HSE06 single point with band energies (16 atoms, 63 k-points, bands at 1 k-point): 1.9 min on 32 vCPUs (AMD EPYC).", "Our DFT code, r²SCAN DFPT Γ-point phonons, permittivity and Born charges with their ground state (16 atoms, 75 k-points, further k-points of its own for the field's response): 2.8 min on 16 vCPUs (AMD EPYC).", "pydefect, finite-size charge corrections, 24 runs: 2 to 4 s each on 4 vCPUs, summing to 60 s.", "Its runs, timed or not, include those on the perfect crystal, and any on an element, but not those behind its hull of competing phases."]}}